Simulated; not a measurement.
{"formula": "Cs2HfI5Cl", "space_group": "I4mm", "property": "electric field gradients and quadrupole couplings", "method": {"name": "r²SCAN+rVV10", "program": "dft", "known_error": "In our tests on 74 crystals, 83 quadrupole couplings of various elements lay typically 10% from the measured ones, and within 25% four times in five, though small ones can be far off."}, "notes": ["The gradients are for atoms at rest. Vzz is the tensor's principal value of largest size. A coupling is the size of eQVzz/h, for the isotope's tabulated quadrupole moment Q (Stone, IAEA, INDC(NDS)-0833, 2021). A site's number counts its element's sites in the structure's order.", "Spin–orbit coupling is left out, which can move the gradients at and beside Hf and I. In our tests it moved some heavy elements' by next to nothing, and Bi's in Bi₂Se₃ by over half.", "The remaining notes are on the crystal's structure and ground state.", "The gap of a halide in r²SCAN+rVV10 is typically 25 to 35% too narrow, by our tests.", "With spin–orbit coupling a gap in r²SCAN+rVV10 is usually too narrow, so it needn't be nearer the real one than the gap without."], "values": {"sites": {"Cs": {"Vzz_1e21_V_per_m2": 1.67, "asymmetry": 0.19, "isotope": "133Cs", "quadrupole_coupling_size_MHz": 0.139, "highest_NQR_line_MHz": 0.03}, "Hf": {"Vzz_1e21_V_per_m2": -11.9, "asymmetry": 0.0, "isotope": "177Hf", "quadrupole_coupling_size_MHz": 969, "highest_NQR_line_MHz": 208}, "I1": {"Vzz_1e21_V_per_m2": 19.9, "asymmetry": 0.0, "isotope": "127I", "quadrupole_coupling_size_MHz": 331, "highest_NQR_line_MHz": 99.2}, "I2": {"Vzz_1e21_V_per_m2": 22.0, "asymmetry": 0.1, "isotope": "127I", "quadrupole_coupling_size_MHz": 367, "highest_NQR_line_MHz": 110}, "Cl": {"Vzz_1e21_V_per_m2": 4.91, "asymmetry": 0.0, "Vzz_axis": "along c (towards a neighbouring Hf)", "isotope": "35Cl", "quadrupole_coupling_size_MHz": 9.69, "highest_NQR_line_MHz": 4.85}}}, "structure": {"cell": {"a": 8.173, "c": 11.23}, "sites": [["Cs", "4b", 0, 0.5, 0], ["Hf", "2a", 0, 0, 0.2441], ["I", "2a", 0, 0, 0.4981], ["I", "8c", 0.2467, 0.2467, 0.25], ["Cl", "2a", 0, 0, 0.0293]], "relaxed_in": "r²SCAN+rVV10", "starting_structure": "a calculated one from the Alexandria database"}, "ground_state": {"method": "r²SCAN+rVV10", "program": "dft", "energy_above_hull_meV_per_atom": 11, "magnetic_order": "none"}, "notes_on_the_results": {"notes": ["By Löwdin's projections, Cl's p orbital along the axis of Vzz holds 1.75 electrons, and the two across it 1.83 each on average. These counts move charge from anions to cations, so they compare only between sites with like neighbours, and to about 0.03 electron. In our tests an imbalance of under 0.2 electron followed the gradient poorly."]}, "run_times": {"this_property": ["r²SCAN+rVV10 single point with electric field gradients (9 atoms, 5×5×5 k-mesh): 50 s on 4 vCPUs (Intel Xeon).", "r²SCAN+rVV10 single point (9 atoms, 5×5×5 k-mesh): 64 s on 4 vCPUs (Intel Xeon).", "Together these used 7.6 vCPU-minutes."]}}